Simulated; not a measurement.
{"material": "amorphous SiO₂/largely crystalline HfO₂ with an oxide layer of 75% Mg and 25% Ga", "family": "dipole layers between amorphous silica and largely crystalline hafnia", "design": {"dopant": "Ga", "codopant": "Mg", "share": 75}, "added_cations_1e14_per_cm2": {"Ga": 1.81, "Mg": 5.44}, "method": "Learned potentials made this structure. NEP89 quenched the two films, and PET-MAD relaxed them, and then, with every mass set to 25 u, melted the middle of the stack at 5000 K, held it at 3200 K for 4.5 ps, cooled it to 1400 K in 9 ps and then to 100 K, and relaxed it. r²SCAN at 500 eV (PAW, Γ point, dipole correction) then relaxed it for up to 12 steps, towards 0.12 eV/Å. Atoms tagged 0 stayed where the potentials put them, and those tagged 2 moved as one body. The undoped stacks' and crystalline oxides' values were calculated beforehand in the DFT code, with the same PAW files. A threshold shift is the vacuum step of a blank, which is the same stack with a layer of HfO₂, less this stack's.", "check_against_measurements": "This method missed its check: for six elements, differences between mean shifts were 0.32 V off, where 0.25 was allowed and predicting no change gives 0.44. That supports a large change's direction, and not its size. The other quantities are unchecked. No measured shift was compared for Ga.", "limits": "There is no silicon channel, gate metal or fixed charge, and the layer was put at the interface by hand. The potentials have no explicit long-range electrostatics. PET-MAD's energies favour large dipoles more than r²SCAN's do, so it probably exaggerates differences between layers. The slab's free faces can set its gap. The melt's height is fixed by an assumed volume for each oxide, which the added thickness mostly repeats.", "note": "This is one small glass. Its step scatters from glass to glass by 0.6 to 1.2 V, depending on the layer, so only the mean of many is a prediction. A state's shares are as the DFT code divides it among the atoms, and another division would give other shares.", "zero_of_the_shifts": "The blank only adds HfO₂ to HfO₂, which should shift nothing, yet its vacuum step lies 0.26 ± 0.05 V from that of the stack with no layer, for an unknown cause. So the zero of these shifts is unsure by about that much, and those from the blank were mostly more negative than the measured ones. This layer's mean shift is negative from the blank and positive from the stack with no layer, so the calculation doesn't show which way it moves a threshold.", "threshold_shift_of_all_cells_V": {"mean": -0.257, "standard_error": 0.077, "cells": 128, "mean_from_the_stack_with_no_layer": 0.007}, "r2SCAN": {"vacuum_step_hafnia_less_silica_eV": -0.687, "slab_gap_eV": 3.844, "highest_filled_state_shares": {"Si": 0.0, "O": 0.95, "Hf": 0.05, "Mg": 0.0, "Ga": 0.0}, "lowest_empty_state_shares": {"Si": 0.07, "O": 0.59, "Hf": 0.11, "Mg": 0.1, "Ga": 0.13}, "threshold_shift_V": -0.913, "largest_force_left_eV_per_angstrom": 0.062, "dopants": {"Ga": {"effective_coordination_number": 3.93, "oxygen_bond_angstrom": 1.849, "share_of_its_oxygens_on_Si": 0.71, "share_of_its_oxygens_on_Hf": 0.29}, "Mg": {"effective_coordination_number": 4.05, "oxygen_bond_angstrom": 2.019, "share_of_its_oxygens_on_Si": 0.54, "share_of_its_oxygens_on_Hf": 0.58}}, "Si_O_Si_bridges": 41, "oxygens_on_one_Si": 14, "O_O_bonds": 0}, "structure_from_the_learned_potentials": {"cell_angstrom": [10.5, 10.5, 28.0], "elements": "Si Si Si Si O Si O O O O O O O O Si O Si O O O O Si Si O Si O Si Si O Si O Si O O Si O O Si Si O Si O O O Si O Si O O O O O O O O Si O O O Si O O O O O O Si O O O Si O O O O Hf Hf Hf O O Hf O Hf O Hf O O Hf O O Hf Hf O O Hf Hf O O Hf Hf O O O O Hf O O Hf O Hf O O Hf O O O O O O O Hf O O O O Hf Hf O O O O O Hf Hf O O O O O O O O Hf Hf O Mg Ga Mg O O Mg Ga O O O O Mg Mg Mg O O", "tags": "10110101010010101001100110010000001010010001110011011111001011010101111012222222211112211112212111111122111221212121221211121121221112221212222211111111111111111", "positions_angstrom": [[2.517, 9.163, 16.213], [0.029, 0.477, 6.185], [3.102, 0.181, 12.366], [1.386, 0.97, 9.816], [0.359, 4.674, 5.545], [8.386, 1.498, 10.577], [9.82, 3.483, 7.568], [9.238, 1.551, 11.924], [0.684, 6.24, 7.755], [0.798, 5.209, 19.235], [0.181, 1.954, 5.533], [3.672, 9.9, 7.837], [9.924, 7.67, 10.096], [10.15, 7.222, 5.556], [4.637, 3.861, 9.448], [7.643, 7.976, 5.634], [10.285, 6.254, 9.18], [6.54, 6.491, 7.432], [8.519, 3.264, 5.265], [5.009, 10.325, 10.042], [1.29, 7.692, 11.981], [5.299, 6.483, 8.444], [2.772, 0.63, 7.235], [5.073, 4.664, 12.499], [5.368, 1.127, 10.895], [7.267, 3.893, 7.487], [9.726, 9.904, 8.706], [3.649, 4.99, 11.874], [4.418, 3.445, 7.936], [9.18, 8.419, 6.061], [9.658, 9.838, 5.385], [4.358, 3.107, 6.366], [4.987, 6.878, 5.354], [2.139, 1.494, 8.463], [1.439, 4.218, 14.003], [1.559, 10.446, 6.393], [3.477, 9.101, 12.382], [0.732, 6.16, 6.125], [6.57, 6.749, 5.844], [5.267, 7.979, 9.054], [3.713, 6.039, 6.016], [9.44, 8.628, 7.68], [3.912, 6.239, 7.62], [5.146, 2.52, 10.155], [4.202, 9.189, 9.193], [3.59, 6.58, 11.693], [8.556, 4.02, 8.442], [9.779, 0.637, 7.629], [2.103, 0.058, 16.872], [0.913, 5.659, 14.51], [2.232, 6.563, 5.624], [0.556, 2.195, 10.317], [5.49, 5.251, 9.502], [8.61, 0.079, 9.746], [8.317, 2.902, 9.684], [10.18, 7.801, 11.737], [7.074, 5.351, 5.194], [8.817, 5.601, 8.765], [10.457, 3.634, 13.517], [9.993, 3.36, 5.956], [0.535, 5.41, 10.278], [2.548, 0.616, 10.918], [3.708, 4.437, 5.668], [0.645, 10.033, 9.502], [3.584, 1.677, 6.277], [2.293, 4.351, 12.576], [7.146, 3.866, 5.862], [3.339, 4.251, 10.397], [2.947, 8.479, 9.949], [9.877, 9.239, 12.563], [2.79, 7.947, 11.467], [5.812, 2.971, 5.632], [7.893, 2.109, 14.598], [0.738, 6.594, 22.753], [7.742, 6.594, 22.746], [4.242, 10.475, 21.276], [5.991, 2.639, 22.376], [7.741, 10.477, 21.277], [5.991, 4.11, 20.983], [9.493, 6.638, 20.791], [9.49, 2.639, 22.383], [8.309, 1.888, 17.144], [6.03, 1.06, 18.471], [7.737, 0.341, 19.217], [2.343, 6.344, 18.58], [5.992, 6.638, 20.79], [9.492, 4.11, 20.992], [6.081, 6.317, 18.419], [2.03, 0.449, 13.522], [5.854, 2.816, 17.578], [9.484, 5.637, 18.38], [7.742, 5.225, 21.273], [7.737, 3.787, 22.804], [0.657, 2.188, 17.895], [0.741, 5.227, 21.279], [5.76, 5.423, 14.255], [4.244, 0.314, 19.077], [5.743, 7.884, 17.312], [4.142, 3.843, 16.414], [2.375, 1.15, 18.648], [5.489, 3.234, 14.924], [4.279, 5.733, 19.106], [2.488, 1.39, 20.794], [2.49, 9.363, 20.992], [9.618, 1.146, 18.645], [0.743, 0.022, 19.238], [7.642, 5.223, 19.167], [0.739, 10.477, 21.279], [5.993, 1.387, 20.793], [9.811, 8.294, 16.801], [2.487, 6.641, 20.795], [8.738, 8.777, 15.233], [4.241, 5.226, 21.275], [9.549, 10.172, 17.255], [4.243, 6.592, 22.749], [6.299, 7.408, 14.227], [9.49, 9.361, 20.987], [4.242, 3.784, 22.802], [8.464, 7.307, 17.802], [5.992, 9.359, 20.986], [8.206, 0.341, 15.744], [5.973, 5.153, 16.703], [2.748, 7.895, 17.201], [0.74, 1.344, 22.754], [2.688, 5.083, 17.165], [7.4, 3.566, 16.231], [2.491, 2.639, 22.379], [10.195, 0.834, 14.763], [7.74, 9.036, 22.804], [0.738, 9.037, 22.804], [3.926, 5.562, 14.988], [6.409, 10.477, 16.759], [5.728, 8.834, 15.6], [2.49, 7.889, 22.38], [4.242, 9.034, 22.803], [0.741, 3.787, 22.806], [0.51, 6.794, 17.354], [7.741, 1.344, 22.753], [3.241, 2.33, 17.314], [4.24, 1.342, 22.748], [2.491, 4.112, 20.99], [9.49, 1.39, 20.797], [5.991, 7.888, 22.376], [9.49, 7.888, 22.377], [7.693, 4.83, 14.534], [1.443, 1.835, 16.062], [9.467, 2.104, 13.568], [7.971, 8.4, 13.49], [2.233, 3.272, 15.02], [4.568, 1.034, 12.392], [1.307, 3.826, 10.761], [0.541, 9.886, 13.88], [6.901, 1.221, 11.359], [3.846, 9.278, 15.302], [6.803, 10.167, 14.261], [9.047, 4.484, 16.888], [9.456, 5.411, 13.908], [6.105, 1.582, 13.778], [2.234, 6.378, 15.723], [9.162, 6.881, 12.623], [1.161, 8.728, 15.291]]}, "structure_after_r2SCAN": {"cell_angstrom": [10.5, 10.5, 28.0], "elements": "Si Si Si Si O Si O O O O O O O O Si O Si O O O O Si Si O Si O Si Si O Si O Si O O Si O O Si Si O Si O O O Si O Si O O O O O O O O Si O O O Si O O O O O O Si O O O Si O O O O Hf Hf Hf O O Hf O Hf O Hf O O Hf O O Hf Hf O O Hf Hf O O Hf Hf O O O O Hf O O Hf O Hf O O Hf O O O O O O O Hf O O O O Hf Hf O O O O O Hf Hf O O O O O O O O Hf Hf O Mg Ga Mg O O Mg Ga O O O O Mg Mg Mg O O", "tags": "10110101010010101001100110010000001010010001110011011111001011010101111012222222211112211112212111111122111221212121221211121121221112221212222211111111111111111", "positions_angstrom": [[2.6, 9.034, 16.001], [0.029, 0.477, 6.185], [3.138, 0.163, 12.328], [1.385, 0.983, 9.818], [0.359, 4.674, 5.545], [8.381, 1.474, 10.534], [9.82, 3.483, 7.568], [9.262, 1.448, 11.851], [0.684, 6.24, 7.755], [0.938, 5.027, 18.99], [0.181, 1.954, 5.533], [3.672, 9.9, 7.837], [9.959, 7.685, 10.032], [10.15, 7.222, 5.556], [4.663, 3.871, 9.431], [7.643, 7.976, 5.634], [10.288, 6.252, 9.165], [6.54, 6.491, 7.432], [8.519, 3.264, 5.265], [5.032, 10.318, 10.014], [1.344, 7.638, 11.929], [5.299, 6.483, 8.444], [2.772, 0.63, 7.235], [5.15, 4.594, 12.335], [5.37, 1.128, 10.859], [7.267, 3.893, 7.487], [9.726, 9.904, 8.706], [3.704, 4.982, 11.811], [4.418, 3.445, 7.936], [9.18, 8.419, 6.061], [9.658, 9.838, 5.385], [4.358, 3.107, 6.366], [4.987, 6.878, 5.354], [2.139, 1.494, 8.463], [1.481, 4.154, 13.88], [1.559, 10.446, 6.393], [3.526, 9.089, 12.315], [0.732, 6.16, 6.125], [6.57, 6.749, 5.844], [5.28, 7.979, 9.049], [3.713, 6.039, 6.016], [9.44, 8.628, 7.68], [3.912, 6.239, 7.62], [5.142, 2.519, 10.13], [4.211, 9.185, 9.18], [3.672, 6.577, 11.658], [8.556, 4.02, 8.442], [9.779, 0.637, 7.629], [2.211, -0.068, 16.651], [0.963, 5.59, 14.399], [2.232, 6.563, 5.624], [0.572, 2.22, 10.305], [5.534, 5.249, 9.484], [8.566, 0.055, 9.698], [8.309, 2.895, 9.668], [10.243, 7.768, 11.666], [7.074, 5.351, 5.194], [8.817, 5.601, 8.765], [10.52, 3.582, 13.338], [9.993, 3.36, 5.956], [0.525, 5.417, 10.272], [2.558, 0.606, 10.894], [3.708, 4.437, 5.668], [0.634, 10.054, 9.506], [3.584, 1.677, 6.277], [2.346, 4.344, 12.478], [7.146, 3.866, 5.862], [3.348, 4.294, 10.316], [2.949, 8.462, 9.907], [9.945, 9.217, 12.441], [2.838, 7.922, 11.426], [5.812, 2.971, 5.632], [7.971, 2.026, 14.471], [0.879, 6.386, 22.504], [7.882, 6.386, 22.496], [4.382, 10.267, 21.026], [6.131, 2.432, 22.126], [7.881, 10.269, 21.028], [6.131, 3.902, 20.734], [9.634, 6.431, 20.541], [9.63, 2.431, 22.133], [8.403, 1.78, 16.991], [6.16, 0.951, 18.28], [7.859, 0.155, 18.98], [2.465, 6.206, 18.36], [6.132, 6.43, 20.541], [9.632, 3.903, 20.742], [6.236, 6.202, 18.204], [2.084, 0.414, 13.499], [5.966, 2.731, 17.411], [9.622, 5.505, 18.18], [7.882, 5.017, 21.023], [7.877, 3.579, 22.554], [0.778, 2.042, 17.699], [0.882, 5.019, 21.029], [5.87, 5.339, 14.101], [4.384, 0.152, 18.834], [5.833, 7.759, 17.091], [4.266, 3.735, 16.26], [2.507, 0.995, 18.416], [5.575, 3.139, 14.751], [4.428, 5.555, 18.844], [2.628, 1.183, 20.544], [2.63, 9.155, 20.742], [9.747, 0.995, 18.432], [0.88, -0.156, 18.992], [7.775, 5.023, 18.916], [0.879, 10.269, 21.029], [6.133, 1.179, 20.543], [9.853, 8.158, 16.616], [2.628, 6.434, 20.545], [8.792, 8.666, 15.05], [4.381, 5.018, 21.025], [9.634, 10.034, 17.049], [4.383, 6.384, 22.499], [6.372, 7.324, 14.046], [9.63, 9.154, 20.737], [4.382, 3.577, 22.552], [8.515, 7.163, 17.622], [6.132, 9.152, 20.737], [8.286, 0.236, 15.574], [6.105, 5.066, 16.47], [2.863, 7.767, 16.978], [0.881, 1.137, 22.504], [2.778, 4.967, 16.938], [7.523, 3.476, 16.076], [2.631, 2.431, 22.129], [10.261, 0.769, 14.642], [7.88, 8.828, 22.554], [0.878, 8.829, 22.555], [4.021, 5.466, 14.782], [6.488, 10.381, 16.552], [5.8, 8.747, 15.412], [2.63, 7.682, 22.13], [4.382, 8.826, 22.553], [0.881, 3.579, 22.556], [0.606, 6.74, 17.241], [7.881, 1.136, 22.503], [3.358, 2.195, 17.086], [4.38, 1.135, 22.498], [2.631, 3.904, 20.74], [9.631, 1.182, 20.547], [6.132, 7.68, 22.126], [9.63, 7.68, 22.127], [7.784, 4.706, 14.338], [1.567, 1.713, 15.859], [9.546, 2.057, 13.465], [7.991, 8.353, 13.312], [2.285, 3.18, 14.842], [4.587, 1.019, 12.347], [1.35, 3.848, 10.713], [0.591, 9.821, 13.774], [6.901, 1.235, 11.328], [3.922, 9.164, 15.083], [6.9, 10.085, 14.061], [9.202, 4.407, 16.634], [9.52, 5.359, 13.778], [6.199, 1.52, 13.637], [2.372, 6.285, 15.516], [9.22, 6.841, 12.521], [1.231, 8.608, 15.104]]}, "run_times": ["melt and quench of 2 cells with the learned potential PET-MAD, 64 runs (161 atoms): 2,047 to 5,762 s each on 4 vCPUs (AMD EPYC, Intel Xeon).", "r²SCAN relaxation, 128 runs (161 atoms): 95 to 1,109 s each on 16 vCPUs (AMD EPYC, Intel Xeon).", "HSE06 single point, 4 runs (161 atoms): 437 to 727 s each on 16 vCPUs (AMD EPYC, Intel Xeon)."]}